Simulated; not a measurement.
{"series": "the passivants of one bond (at Si89–Si104, one of the stack's own Si–Si bonds) in a stack of SiO₂ on Si(001) (model 3), by the passivant", "what_changes": "the passivant", "about": "These values are gathered from the members' own records, and the series may have further members that aren't given here. A pair of members is compared in the methods that have both. The methods disagree on it if two put it in opposite orders, each by more than any stated margin, and it's otherwise too close to tell if one is within that margin. Signs are counted likewise. A percentage is null where the mean size is within the margin. Agreement between methods doesn't show that they're right.", "quantities": [{"quantity": "the binding energy against the free atoms or radicals, in eV, with the Fermi level at mid-gap in Si", "methods_and_checks": ["Plane-wave PAW DFT, with waves that fade out about a cutoff of 510 eV and end at 561, the one k-point (¼, ¼, ¼) and 0.01 eV of Gaussian smearing. The meta-GGA r²SCAN and the screened hybrid HSE06 each relaxed all the atoms, at a fixed lattice. The learned potential PET-MAD proposed the forms. Each defect is in its lowest held charge, and a group such as OH is whole unless a note says otherwise. A layer's band edges are calculated apart, in the same functional on a k-mesh, and lined up by the potential at its inner atoms. They are the bulk material's, and lack a thin layer's confinement, though a monolayer's are those of the lone sheet. A crystal's have r²SCAN's shift from spin–orbit coupling, which nothing else has, and a glass's lie in the tails of its bands. Against 10 measured activation energies of H₂'s reaction with dangling bonds and of the H's loss, with zero-point terms, HSE06 was 0.35 eV off on average (16% of their size). That missed our marks, but beat predicting no change between like cases. The others' mean misses were: HISS 0.36 eV (17%), r²SCAN 0.39 eV (18%). At the Si and Ge of a channel, its barriers counted from H₂ in the gas were on average 0.33 eV too low (21%), and its energies to free an H atom 0.48 eV too high (18%). Some of the measured barriers count from H₂ dissolved in the oxide, which could move that first error by 0.1 eV (6%) either way. Those are all in Si, SiGe, SiC or SiO₂, and no other material's, passivant's or step's energy was checked. r²SCAN's anharmonic X–H stretches were on average 2.6% from 12 measured ones, some of them on free surfaces. That failed our check, as it did no better between like cases than predicting no change. Against 10 measured levels of dangling bonds at Si and SiC under SiO₂, HSE06 was 0.58 eV off on average (28% of the gap). That failed our check, as it did no better between like cases than predicting no change. On Si its +1/0 levels were on average 0.31 eV too low (28%), and its 0/−1 levels 0.13 eV too high (12%). On SiC those of a C adatom over a second-layer C, which may not be the measured centre, were 2.01 eV too high (62%). Against 46 measured levels of main-group defects in bulk crystals, placed in the middle of such stacks' channels, HSE06 gave a value for 43, and was 0.13 eV off on average (7% of the gap). That missed our marks, but beat predicting no change between like cases. Against 24 measured levels of transition metals placed likewise, HSE06 was 0.18 eV off on average (13% of the gap). That passed our check. Against 9 measured levels in insulators, which are less surely assigned, HSE06 gave a value for 7, and was 0.54 eV off on average (8% of the insulator's calculated gap), mostly too low. That missed our marks, but beat predicting no change between like cases. Against 36 measured valence offsets at insulators, HSE06 was 0.73 eV off on average (36% of their size), mostly too low. That missed our marks, but beat predicting no change between like cases. HSE06's isotropic hyperfine couplings were a median of 22% from 9 measured ones. That missed our marks, but beat predicting no change between like cases. For SiO₂ on Si(001) (model 3), the HSE06 barrier for holes from Si into amorphous SiO₂, as a mean over its interfaces, is 0.69 eV (15%) under the median of 4 laboratories' measurements. For SiO₂ on Si(001) (model 3), the HSE06 barrier for electrons from the valence edge of Si into amorphous SiO₂, as a mean over its interfaces, is 0.55 eV (13%) under the median of 2 laboratories' measurements. On SiO₂ on Si(001) (model 3): The disorder of so small a cell leaves a built-in field of about 0.5 V/nm in the film, in HSE06, which shifts its levels with depth."], "members": [{"member": "2 F", "HSE06": 9.19, "HISS": 9.43, "r²SCAN": 9.69}, {"member": "2 H", "note": "In HSE06's charge +2 the named bond is still whole, and another has broken. With the passivant: In HSE06 these atoms have left their sites in the clean stack, by up to 1.6 Å: in charge +2 and +1, O107; in charge 0, Si104. The energies and levels of such a charge include that rearrangement. With the passivant: In charge +2 the atoms ended in different forms in HSE06 and r²SCAN, so part of their difference is one of structure.", "HSE06": 4.26, "HISS": 4.39, "r²SCAN": 4.42}, {"member": "Cl", "note": "In HSE06's charge +1 the passivant has left the defect's own atoms, and bonds to Si103 and Si125. In HSE06's charge 0 the passivant has left the defect's own atoms, and bonds to Si125. In HSE06's charge −1 the passivant has left the defect's own atoms, and bonds to Si125. In HSE06's charge +1 and 0 the named bond is still whole, and another has broken. With the passivant: In charge +1 the atoms ended in different forms in HSE06 and r²SCAN, so part of their difference is one of structure.", "HSE06": 1.41, "HISS": 1.48, "r²SCAN": 1.7}, {"member": "F", "note": "In HSE06's charge +1 the passivant has left the defect's own atoms, and bonds to Si125. In HSE06's charge 0 the passivant has left the defect's own atoms, and bonds to Si125. In HSE06's charge −1 the passivant has left the defect's own atoms, and bonds to Si125. In HSE06's charge +1, 0 and −1 the named bond is still whole, and another has broken.", "HSE06": 4.28, "HISS": 4.47, "r²SCAN": 4.57}, {"member": "H", "note": "In HSE06's charge 0 the passivant has left the defect's own atoms, and bonds to Si125. In HSE06's charge −1 the passivant has left the defect's own atoms, and bonds to Si125. In HSE06's charge +1, 0 and −1 the named bond is still whole, and another has broken.", "HSE06": 1.76, "HISS": 1.87, "r²SCAN": 1.88}, {"member": "H and F", "note": "In HSE06's charge +2 the passivant has left the defect's own atoms, and bonds to O107 and Si125. In HSE06's charge +2 and +1 the named bond is still whole, and another has broken.", "HSE06": 6.71, "HISS": 6.89, "r²SCAN": 7.04}, {"member": "H and OH", "note": "With the passivant: In charge +1 the atoms ended in different forms in HSE06 and r²SCAN, so part of their difference is one of structure. With the passivant: In HSE06's charge +1 the defect's rebonding has left Si103 short of a bond, about 3 Å away and 1.0 Å into the Si from interface 1, Si(001) under SiO₂. In charge +1 an unpaired electron is centred there. A carrier on such an atom counts as staying at the defect, but the place given and the model of the images don't follow it there. ", "HSE06": 5.32, "HISS": 5.46, "r²SCAN": 5.6}, {"member": "N", "note": "At mid-gap HSE06 has the charge 0 when bare, and +1 with the passivant. In HSE06's charge +1 the named bond is still whole, and another has broken. With the passivant: In HSE06's charge 0 and −1 the defect's rebonding has left Si95 short of a bond, about 5 Å away and 2.3 Å into the Si from interface 1, Si(001) under SiO₂. In charge 0 an unpaired electron is centred there. A carrier on such an atom counts as staying at the defect, but the place given and the model of the images don't follow it there. ", "HSE06": 6.32, "HISS": 6.46, "r²SCAN": 6.26}, {"member": "NH", "HSE06": 4.68, "HISS": 4.74, "r²SCAN": 4.84}, {"member": "O", "note": "In HSE06's charge +2 the named bond is still whole, and another has broken.", "HSE06": 6.96, "HISS": 7.09, "r²SCAN": 7.21}, {"member": "S", "HSE06": 3.45, "HISS": 3.39, "r²SCAN": 3.57}], "agreement": {"margin": 0.05, "all methods": {"on_each_member's_sign": {"agree": 11, "disagree": 0}, "on_each_pair's_order": {"agree": 54, "disagree": 0, "too_close_to_tell": 1}}, "HISS against HSE06": {"on_each_member's_sign": {"agree": 11, "disagree": 0}, "on_each_pair's_order": {"agree": 54, "disagree": 0, "too_close_to_tell": 1}, "mean_difference": 0.121, "mean_absolute_difference_as_percent_of_the_mean_size": 2.7, "mean_absolute_difference_in_changes_between_members_as_percent_of_their_mean_size": 3.2}, "r²SCAN against HSE06": {"on_each_member's_sign": {"agree": 11, "disagree": 0}, "on_each_pair's_order": {"agree": 54, "disagree": 0, "too_close_to_tell": 1}, "mean_difference": 0.222, "mean_absolute_difference_as_percent_of_the_mean_size": 4.7, "mean_absolute_difference_in_changes_between_members_as_percent_of_their_mean_size": 6.1}}}, {"quantity": "the energy that passivation takes up, in eV, with atoms exchanged with their elements and the Fermi level at mid-gap in Si", "methods_and_checks": ["Plane-wave PAW DFT, with waves that fade out about a cutoff of 510 eV and end at 561, the one k-point (¼, ¼, ¼) and 0.01 eV of Gaussian smearing. The meta-GGA r²SCAN and the screened hybrid HSE06 each relaxed all the atoms, at a fixed lattice. The learned potential PET-MAD proposed the forms. Each defect is in its lowest held charge, and a group such as OH is whole unless a note says otherwise. A layer's band edges are calculated apart, in the same functional on a k-mesh, and lined up by the potential at its inner atoms. They are the bulk material's, and lack a thin layer's confinement, though a monolayer's are those of the lone sheet. A crystal's have r²SCAN's shift from spin–orbit coupling, which nothing else has, and a glass's lie in the tails of its bands. Against 10 measured activation energies of H₂'s reaction with dangling bonds and of the H's loss, with zero-point terms, HSE06 was 0.35 eV off on average (16% of their size). That missed our marks, but beat predicting no change between like cases. The others' mean misses were: HISS 0.36 eV (17%), r²SCAN 0.39 eV (18%). At the Si and Ge of a channel, its barriers counted from H₂ in the gas were on average 0.33 eV too low (21%), and its energies to free an H atom 0.48 eV too high (18%). Some of the measured barriers count from H₂ dissolved in the oxide, which could move that first error by 0.1 eV (6%) either way. Those are all in Si, SiGe, SiC or SiO₂, and no other material's, passivant's or step's energy was checked. r²SCAN's anharmonic X–H stretches were on average 2.6% from 12 measured ones, some of them on free surfaces. That failed our check, as it did no better between like cases than predicting no change. Against 10 measured levels of dangling bonds at Si and SiC under SiO₂, HSE06 was 0.58 eV off on average (28% of the gap). That failed our check, as it did no better between like cases than predicting no change. On Si its +1/0 levels were on average 0.31 eV too low (28%), and its 0/−1 levels 0.13 eV too high (12%). On SiC those of a C adatom over a second-layer C, which may not be the measured centre, were 2.01 eV too high (62%). Against 46 measured levels of main-group defects in bulk crystals, placed in the middle of such stacks' channels, HSE06 gave a value for 43, and was 0.13 eV off on average (7% of the gap). That missed our marks, but beat predicting no change between like cases. Against 24 measured levels of transition metals placed likewise, HSE06 was 0.18 eV off on average (13% of the gap). That passed our check. Against 9 measured levels in insulators, which are less surely assigned, HSE06 gave a value for 7, and was 0.54 eV off on average (8% of the insulator's calculated gap), mostly too low. That missed our marks, but beat predicting no change between like cases. Against 36 measured valence offsets at insulators, HSE06 was 0.73 eV off on average (36% of their size), mostly too low. That missed our marks, but beat predicting no change between like cases. HSE06's isotropic hyperfine couplings were a median of 22% from 9 measured ones. That missed our marks, but beat predicting no change between like cases. For SiO₂ on Si(001) (model 3), the HSE06 barrier for holes from Si into amorphous SiO₂, as a mean over its interfaces, is 0.69 eV (15%) under the median of 4 laboratories' measurements. For SiO₂ on Si(001) (model 3), the HSE06 barrier for electrons from the valence edge of Si into amorphous SiO₂, as a mean over its interfaces, is 0.55 eV (13%) under the median of 2 laboratories' measurements. On SiO₂ on Si(001) (model 3): The disorder of so small a cell leaves a built-in field of about 0.5 V/nm in the film, in HSE06, which shifts its levels with depth."], "members": [{"member": "2 F", "HSE06": -7.63, "HISS": -8.13, "r²SCAN": -7.98}, {"member": "2 H", "note": "In HSE06's charge +2 the named bond is still whole, and another has broken. With the passivant: In HSE06 these atoms have left their sites in the clean stack, by up to 1.6 Å: in charge +2 and +1, O107; in charge 0, Si104. The energies and levels of such a charge include that rearrangement. With the passivant: In charge +2 the atoms ended in different forms in HSE06 and r²SCAN, so part of their difference is one of structure.", "HSE06": 0.27, "HISS": 0.13, "r²SCAN": 0.25}, {"member": "Cl", "note": "In HSE06's charge +1 the passivant has left the defect's own atoms, and bonds to Si103 and Si125. In HSE06's charge 0 the passivant has left the defect's own atoms, and bonds to Si125. In HSE06's charge −1 the passivant has left the defect's own atoms, and bonds to Si125. In HSE06's charge +1 and 0 the named bond is still whole, and another has broken. With the passivant: In charge +1 the atoms ended in different forms in HSE06 and r²SCAN, so part of their difference is one of structure.", "HSE06": -0.1, "HISS": -0.28, "r²SCAN": -0.4}, {"member": "F", "note": "In HSE06's charge +1 the passivant has left the defect's own atoms, and bonds to Si125. In HSE06's charge 0 the passivant has left the defect's own atoms, and bonds to Si125. In HSE06's charge −1 the passivant has left the defect's own atoms, and bonds to Si125. In HSE06's charge +1, 0 and −1 the named bond is still whole, and another has broken.", "HSE06": -3.5, "HISS": -3.82, "r²SCAN": -3.71}, {"member": "H", "note": "In HSE06's charge 0 the passivant has left the defect's own atoms, and bonds to Si125. In HSE06's charge −1 the passivant has left the defect's own atoms, and bonds to Si125. In HSE06's charge +1, 0 and −1 the named bond is still whole, and another has broken.", "HSE06": 0.51, "HISS": 0.39, "r²SCAN": 0.45}, {"member": "H and F", "note": "In HSE06's charge +2 the passivant has left the defect's own atoms, and bonds to O107 and Si125. In HSE06's charge +2 and +1 the named bond is still whole, and another has broken.", "HSE06": -3.66, "HISS": -3.98, "r²SCAN": -3.85}, {"member": "H and OH", "note": "With the passivant: In charge +1 the atoms ended in different forms in HSE06 and r²SCAN, so part of their difference is one of structure. With the passivant: In HSE06's charge +1 the defect's rebonding has left Si103 short of a bond, about 3 Å away and 1.0 Å into the Si from interface 1, Si(001) under SiO₂. In charge +1 an unpaired electron is centred there. A carrier on such an atom counts as staying at the defect, but the place given and the model of the images don't follow it there. ", "HSE06": -2.66, "HISS": -2.97, "r²SCAN": -2.82}, {"member": "N", "note": "At mid-gap HSE06 has the charge 0 when bare, and +1 with the passivant. In HSE06's charge +1 the named bond is still whole, and another has broken. With the passivant: In HSE06's charge 0 and −1 the defect's rebonding has left Si95 short of a bond, about 5 Å away and 2.3 Å into the Si from interface 1, Si(001) under SiO₂. In charge 0 an unpaired electron is centred there. A carrier on such an atom counts as staying at the defect, but the place given and the model of the images don't follow it there. ", "HSE06": -1.42, "HISS": -1.77, "r²SCAN": -1.48}, {"member": "NH", "HSE06": -1.21, "HISS": -1.43, "r²SCAN": -1.38}, {"member": "O", "note": "In HSE06's charge +2 the named bond is still whole, and another has broken.", "HSE06": -4.25, "HISS": -4.56, "r²SCAN": -4.38}, {"member": "S", "HSE06": -0.6, "HISS": -0.7, "r²SCAN": -0.62}], "agreement": {"margin": 0.05, "all methods": {"on_each_member's_sign": {"agree": 11, "disagree": 0}, "on_each_pair's_order": {"agree": 55, "disagree": 0}}, "HISS against HSE06": {"on_each_member's_sign": {"agree": 11, "disagree": 0}, "on_each_pair's_order": {"agree": 55, "disagree": 0}, "mean_difference": -0.261, "mean_absolute_difference_as_percent_of_the_mean_size": 11.1, "mean_absolute_difference_in_changes_between_members_as_percent_of_their_mean_size": 5.0}, "r²SCAN against HSE06": {"on_each_member's_sign": {"agree": 11, "disagree": 0}, "on_each_pair's_order": {"agree": 55, "disagree": 0}, "mean_difference": -0.152, "mean_absolute_difference_as_percent_of_the_mean_size": 6.5, "mean_absolute_difference_in_changes_between_members_as_percent_of_their_mean_size": 4.6}}}, {"quantity": "the level +2/+1 with the passivant, in eV over the valence edge of Si", "methods_and_checks": ["Plane-wave PAW DFT, with waves that fade out about a cutoff of 510 eV and end at 561, the one k-point (¼, ¼, ¼) and 0.01 eV of Gaussian smearing. The meta-GGA r²SCAN and the screened hybrid HSE06 each relaxed all the atoms, at a fixed lattice. The learned potential PET-MAD proposed the forms. Each defect is in its lowest held charge, and a group such as OH is whole unless a note says otherwise. A layer's band edges are calculated apart, in the same functional on a k-mesh, and lined up by the potential at its inner atoms. They are the bulk material's, and lack a thin layer's confinement, though a monolayer's are those of the lone sheet. A crystal's have r²SCAN's shift from spin–orbit coupling, which nothing else has, and a glass's lie in the tails of its bands. Against 10 measured activation energies of H₂'s reaction with dangling bonds and of the H's loss, with zero-point terms, HSE06 was 0.35 eV off on average (16% of their size). That missed our marks, but beat predicting no change between like cases. The others' mean misses were: HISS 0.36 eV (17%), r²SCAN 0.39 eV (18%). At the Si and Ge of a channel, its barriers counted from H₂ in the gas were on average 0.33 eV too low (21%), and its energies to free an H atom 0.48 eV too high (18%). Some of the measured barriers count from H₂ dissolved in the oxide, which could move that first error by 0.1 eV (6%) either way. Those are all in Si, SiGe, SiC or SiO₂, and no other material's, passivant's or step's energy was checked. r²SCAN's anharmonic X–H stretches were on average 2.6% from 12 measured ones, some of them on free surfaces. That failed our check, as it did no better between like cases than predicting no change. Against 10 measured levels of dangling bonds at Si and SiC under SiO₂, HSE06 was 0.58 eV off on average (28% of the gap). That failed our check, as it did no better between like cases than predicting no change. On Si its +1/0 levels were on average 0.31 eV too low (28%), and its 0/−1 levels 0.13 eV too high (12%). On SiC those of a C adatom over a second-layer C, which may not be the measured centre, were 2.01 eV too high (62%). Against 46 measured levels of main-group defects in bulk crystals, placed in the middle of such stacks' channels, HSE06 gave a value for 43, and was 0.13 eV off on average (7% of the gap). That missed our marks, but beat predicting no change between like cases. Against 24 measured levels of transition metals placed likewise, HSE06 was 0.18 eV off on average (13% of the gap). That passed our check. Against 9 measured levels in insulators, which are less surely assigned, HSE06 gave a value for 7, and was 0.54 eV off on average (8% of the insulator's calculated gap), mostly too low. That missed our marks, but beat predicting no change between like cases. Against 36 measured valence offsets at insulators, HSE06 was 0.73 eV off on average (36% of their size), mostly too low. That missed our marks, but beat predicting no change between like cases. HSE06's isotropic hyperfine couplings were a median of 22% from 9 measured ones. That missed our marks, but beat predicting no change between like cases. For SiO₂ on Si(001) (model 3), the HSE06 barrier for holes from Si into amorphous SiO₂, as a mean over its interfaces, is 0.69 eV (15%) under the median of 4 laboratories' measurements. For SiO₂ on Si(001) (model 3), the HSE06 barrier for electrons from the valence edge of Si into amorphous SiO₂, as a mean over its interfaces, is 0.55 eV (13%) under the median of 2 laboratories' measurements. On SiO₂ on Si(001) (model 3): The disorder of so small a cell leaves a built-in field of about 0.5 V/nm in the film, in HSE06, which shifts its levels with depth."], "members": [{"member": "2 H", "note": "In HSE06 these two charges are never the lowest together. In HSE06's charge +2 the named bond is still whole, and another has broken. With the passivant: In HSE06 these atoms have left their sites in the clean stack, by up to 1.6 Å: in charge +2 and +1, O107; in charge 0, Si104. The energies and levels of such a charge include that rearrangement. With the passivant: In charge +2 the atoms ended in different forms in HSE06 and r²SCAN, so part of their difference is one of structure.", "r²SCAN": -0.07}, {"member": "H and F", "note": "In HSE06's charge +2 the passivant has left the defect's own atoms, and bonds to O107 and Si125. In HSE06's charge +2 and +1 the named bond is still whole, and another has broken."}, {"member": "H and OH", "note": "In HSE06 these two charges are never the lowest together. With the passivant: In charge +1 the atoms ended in different forms in HSE06 and r²SCAN, so part of their difference is one of structure. With the passivant: In HSE06's charge +1 the defect's rebonding has left Si103 short of a bond, about 3 Å away and 1.0 Å into the Si from interface 1, Si(001) under SiO₂. In charge +1 an unpaired electron is centred there. A carrier on such an atom counts as staying at the defect, but the place given and the model of the images don't follow it there. ", "HSE06": 0.35, "HISS": 0.46, "TASK": 0.15, "r²SCAN": 0.08}, {"member": "O", "note": "In HSE06 these two charges are never the lowest together. In HSE06's charge +2 the named bond is still whole, and another has broken.", "HSE06": 0.39, "HISS": 0.55, "TASK": 0.04, "r²SCAN": 0.1}]}, {"quantity": "the level +2/0 with the passivant, in eV over the valence edge of Si", "methods_and_checks": ["Plane-wave PAW DFT, with waves that fade out about a cutoff of 510 eV and end at 561, the one k-point (¼, ¼, ¼) and 0.01 eV of Gaussian smearing. The meta-GGA r²SCAN and the screened hybrid HSE06 each relaxed all the atoms, at a fixed lattice. The learned potential PET-MAD proposed the forms. Each defect is in its lowest held charge, and a group such as OH is whole unless a note says otherwise. A layer's band edges are calculated apart, in the same functional on a k-mesh, and lined up by the potential at its inner atoms. They are the bulk material's, and lack a thin layer's confinement, though a monolayer's are those of the lone sheet. A crystal's have r²SCAN's shift from spin–orbit coupling, which nothing else has, and a glass's lie in the tails of its bands. Against 10 measured activation energies of H₂'s reaction with dangling bonds and of the H's loss, with zero-point terms, HSE06 was 0.35 eV off on average (16% of their size). That missed our marks, but beat predicting no change between like cases. The others' mean misses were: HISS 0.36 eV (17%), r²SCAN 0.39 eV (18%). At the Si and Ge of a channel, its barriers counted from H₂ in the gas were on average 0.33 eV too low (21%), and its energies to free an H atom 0.48 eV too high (18%). Some of the measured barriers count from H₂ dissolved in the oxide, which could move that first error by 0.1 eV (6%) either way. Those are all in Si, SiGe, SiC or SiO₂, and no other material's, passivant's or step's energy was checked. r²SCAN's anharmonic X–H stretches were on average 2.6% from 12 measured ones, some of them on free surfaces. That failed our check, as it did no better between like cases than predicting no change. Against 10 measured levels of dangling bonds at Si and SiC under SiO₂, HSE06 was 0.58 eV off on average (28% of the gap). That failed our check, as it did no better between like cases than predicting no change. On Si its +1/0 levels were on average 0.31 eV too low (28%), and its 0/−1 levels 0.13 eV too high (12%). On SiC those of a C adatom over a second-layer C, which may not be the measured centre, were 2.01 eV too high (62%). Against 46 measured levels of main-group defects in bulk crystals, placed in the middle of such stacks' channels, HSE06 gave a value for 43, and was 0.13 eV off on average (7% of the gap). That missed our marks, but beat predicting no change between like cases. Against 24 measured levels of transition metals placed likewise, HSE06 was 0.18 eV off on average (13% of the gap). That passed our check. Against 9 measured levels in insulators, which are less surely assigned, HSE06 gave a value for 7, and was 0.54 eV off on average (8% of the insulator's calculated gap), mostly too low. That missed our marks, but beat predicting no change between like cases. Against 36 measured valence offsets at insulators, HSE06 was 0.73 eV off on average (36% of their size), mostly too low. That missed our marks, but beat predicting no change between like cases. HSE06's isotropic hyperfine couplings were a median of 22% from 9 measured ones. That missed our marks, but beat predicting no change between like cases. For SiO₂ on Si(001) (model 3), the HSE06 barrier for holes from Si into amorphous SiO₂, as a mean over its interfaces, is 0.69 eV (15%) under the median of 4 laboratories' measurements. For SiO₂ on Si(001) (model 3), the HSE06 barrier for electrons from the valence edge of Si into amorphous SiO₂, as a mean over its interfaces, is 0.55 eV (13%) under the median of 2 laboratories' measurements. On SiO₂ on Si(001) (model 3): The disorder of so small a cell leaves a built-in field of about 0.5 V/nm in the film, in HSE06, which shifts its levels with depth."], "members": [{"member": "2 H", "note": "In HSE06's charge +2 the named bond is still whole, and another has broken. With the passivant: In HSE06 these atoms have left their sites in the clean stack, by up to 1.6 Å: in charge +2 and +1, O107; in charge 0, Si104. The energies and levels of such a charge include that rearrangement. With the passivant: In charge +2 the atoms ended in different forms in HSE06 and r²SCAN, so part of their difference is one of structure.", "HSE06": -0.46, "HISS": -0.35, "TASK": -0.76, "r²SCAN": -0.66}, {"member": "H and OH", "note": "With the passivant: In charge +1 the atoms ended in different forms in HSE06 and r²SCAN, so part of their difference is one of structure. With the passivant: In HSE06's charge +1 the defect's rebonding has left Si103 short of a bond, about 3 Å away and 1.0 Å into the Si from interface 1, Si(001) under SiO₂. In charge +1 an unpaired electron is centred there. A carrier on such an atom counts as staying at the defect, but the place given and the model of the images don't follow it there. ", "HSE06": 0.03, "HISS": 0.19, "TASK": -0.26, "r²SCAN": -0.23}, {"member": "O", "note": "In HSE06's charge +2 the named bond is still whole, and another has broken.", "HSE06": -0.42, "HISS": -0.24, "TASK": -0.89, "r²SCAN": -0.67}], "agreement": {"margin": 0.05, "HISS against HSE06": {"on_each_member's_sign": {"agree": 2, "disagree": 0, "too_close_to_tell": 1}, "on_each_pair's_order": {"agree": 2, "disagree": 0, "too_close_to_tell": 1}, "mean_difference": 0.15, "mean_absolute_difference_as_percent_of_the_mean_size": 49.5, "mean_absolute_difference_in_changes_between_members_as_percent_of_their_mean_size": 14.3}, "TASK against HSE06": {"on_each_member's_sign": {"agree": 2, "disagree": 0, "too_close_to_tell": 1}, "on_each_pair's_order": {"agree": 2, "disagree": 0, "too_close_to_tell": 1}, "mean_difference": -0.353, "mean_absolute_difference_as_percent_of_the_mean_size": 116.5, "mean_absolute_difference_in_changes_between_members_as_percent_of_their_mean_size": 36.7}, "r²SCAN against HSE06": {"on_each_member's_sign": {"agree": 2, "disagree": 0, "too_close_to_tell": 1}, "on_each_pair's_order": {"agree": 2, "disagree": 0, "too_close_to_tell": 1}, "mean_difference": -0.237, "mean_absolute_difference_as_percent_of_the_mean_size": 78.0, "mean_absolute_difference_in_changes_between_members_as_percent_of_their_mean_size": 12.2}}}, {"quantity": "the level +1/0 with the passivant, in eV over the valence edge of Si", "methods_and_checks": ["Plane-wave PAW DFT, with waves that fade out about a cutoff of 510 eV and end at 561, the one k-point (¼, ¼, ¼) and 0.01 eV of Gaussian smearing. The meta-GGA r²SCAN and the screened hybrid HSE06 each relaxed all the atoms, at a fixed lattice. The learned potential PET-MAD proposed the forms. Each defect is in its lowest held charge, and a group such as OH is whole unless a note says otherwise. A layer's band edges are calculated apart, in the same functional on a k-mesh, and lined up by the potential at its inner atoms. They are the bulk material's, and lack a thin layer's confinement, though a monolayer's are those of the lone sheet. A crystal's have r²SCAN's shift from spin–orbit coupling, which nothing else has, and a glass's lie in the tails of its bands. Against 10 measured activation energies of H₂'s reaction with dangling bonds and of the H's loss, with zero-point terms, HSE06 was 0.35 eV off on average (16% of their size). That missed our marks, but beat predicting no change between like cases. The others' mean misses were: HISS 0.36 eV (17%), r²SCAN 0.39 eV (18%). At the Si and Ge of a channel, its barriers counted from H₂ in the gas were on average 0.33 eV too low (21%), and its energies to free an H atom 0.48 eV too high (18%). Some of the measured barriers count from H₂ dissolved in the oxide, which could move that first error by 0.1 eV (6%) either way. Those are all in Si, SiGe, SiC or SiO₂, and no other material's, passivant's or step's energy was checked. r²SCAN's anharmonic X–H stretches were on average 2.6% from 12 measured ones, some of them on free surfaces. That failed our check, as it did no better between like cases than predicting no change. Against 10 measured levels of dangling bonds at Si and SiC under SiO₂, HSE06 was 0.58 eV off on average (28% of the gap). That failed our check, as it did no better between like cases than predicting no change. On Si its +1/0 levels were on average 0.31 eV too low (28%), and its 0/−1 levels 0.13 eV too high (12%). On SiC those of a C adatom over a second-layer C, which may not be the measured centre, were 2.01 eV too high (62%). Against 46 measured levels of main-group defects in bulk crystals, placed in the middle of such stacks' channels, HSE06 gave a value for 43, and was 0.13 eV off on average (7% of the gap). That missed our marks, but beat predicting no change between like cases. Against 24 measured levels of transition metals placed likewise, HSE06 was 0.18 eV off on average (13% of the gap). That passed our check. Against 9 measured levels in insulators, which are less surely assigned, HSE06 gave a value for 7, and was 0.54 eV off on average (8% of the insulator's calculated gap), mostly too low. That missed our marks, but beat predicting no change between like cases. Against 36 measured valence offsets at insulators, HSE06 was 0.73 eV off on average (36% of their size), mostly too low. That missed our marks, but beat predicting no change between like cases. HSE06's isotropic hyperfine couplings were a median of 22% from 9 measured ones. That missed our marks, but beat predicting no change between like cases. For SiO₂ on Si(001) (model 3), the HSE06 barrier for holes from Si into amorphous SiO₂, as a mean over its interfaces, is 0.69 eV (15%) under the median of 4 laboratories' measurements. For SiO₂ on Si(001) (model 3), the HSE06 barrier for electrons from the valence edge of Si into amorphous SiO₂, as a mean over its interfaces, is 0.55 eV (13%) under the median of 2 laboratories' measurements. On SiO₂ on Si(001) (model 3): The disorder of so small a cell leaves a built-in field of about 0.5 V/nm in the film, in HSE06, which shifts its levels with depth."], "members": [{"member": "2 H", "note": "In HSE06 these two charges are never the lowest together. In HSE06's charge +2 the named bond is still whole, and another has broken. With the passivant: In HSE06 these atoms have left their sites in the clean stack, by up to 1.6 Å: in charge +2 and +1, O107; in charge 0, Si104. The energies and levels of such a charge include that rearrangement. With the passivant: In charge +2 the atoms ended in different forms in HSE06 and r²SCAN, so part of their difference is one of structure.", "HSE06": -1.04, "HISS": -0.83, "TASK": -1.84, "r²SCAN": -1.24}, {"member": "Cl", "note": "In HSE06's charge +1 the passivant has left the defect's own atoms, and bonds to Si103 and Si125. In HSE06's charge 0 the passivant has left the defect's own atoms, and bonds to Si125. In HSE06's charge −1 the passivant has left the defect's own atoms, and bonds to Si125. In HSE06's charge +1 and 0 the named bond is still whole, and another has broken. With the passivant: In charge +1 the atoms ended in different forms in HSE06 and r²SCAN, so part of their difference is one of structure.", "HSE06": 0.26, "HISS": 0.36, "TASK": -0.18, "r²SCAN": -0.05}, {"member": "F", "note": "In HSE06's charge +1 the passivant has left the defect's own atoms, and bonds to Si125. In HSE06's charge 0 the passivant has left the defect's own atoms, and bonds to Si125. In HSE06's charge −1 the passivant has left the defect's own atoms, and bonds to Si125. In HSE06's charge +1, 0 and −1 the named bond is still whole, and another has broken.", "HSE06": 0.19, "HISS": 0.29, "TASK": -0.17, "r²SCAN": -0.07}, {"member": "H", "note": "In HSE06's charge 0 the passivant has left the defect's own atoms, and bonds to Si125. In HSE06's charge −1 the passivant has left the defect's own atoms, and bonds to Si125. In HSE06's charge +1, 0 and −1 the named bond is still whole, and another has broken.", "HSE06": 0.34, "HISS": 0.44, "TASK": -0.06, "r²SCAN": 0.06}, {"member": "H and F", "note": "In HSE06's charge +2 the passivant has left the defect's own atoms, and bonds to O107 and Si125. In HSE06's charge +2 and +1 the named bond is still whole, and another has broken.", "HSE06": -0.34, "HISS": -0.13, "TASK": -0.46, "r²SCAN": -0.54}, {"member": "H and OH", "note": "In HSE06 these two charges are never the lowest together. With the passivant: In charge +1 the atoms ended in different forms in HSE06 and r²SCAN, so part of their difference is one of structure. With the passivant: In HSE06's charge +1 the defect's rebonding has left Si103 short of a bond, about 3 Å away and 1.0 Å into the Si from interface 1, Si(001) under SiO₂. In charge +1 an unpaired electron is centred there. A carrier on such an atom counts as staying at the defect, but the place given and the model of the images don't follow it there. ", "HSE06": -0.28, "HISS": -0.08, "TASK": -0.67, "r²SCAN": -0.54}, {"member": "N", "note": "In HSE06 these two charges are never the lowest together. In HSE06's charge +1 the named bond is still whole, and another has broken. With the passivant: In HSE06's charge 0 and −1 the defect's rebonding has left Si95 short of a bond, about 5 Å away and 2.3 Å into the Si from interface 1, Si(001) under SiO₂. In charge 0 an unpaired electron is centred there. A carrier on such an atom counts as staying at the defect, but the place given and the model of the images don't follow it there. ", "HSE06": 1.29, "HISS": 1.58, "TASK": 0.93, "r²SCAN": 0.93}, {"member": "O", "note": "In HSE06 these two charges are never the lowest together. In HSE06's charge +2 the named bond is still whole, and another has broken.", "HSE06": -1.24, "HISS": -1.03, "TASK": -1.82, "r²SCAN": -1.43}], "agreement": {"margin": 0.05, "HISS against HSE06": {"on_each_member's_sign": {"agree": 8, "disagree": 0}, "on_each_pair's_order": {"agree": 27, "disagree": 0, "too_close_to_tell": 1}, "mean_difference": 0.177, "mean_absolute_difference_as_percent_of_the_mean_size": 28.5, "mean_absolute_difference_in_changes_between_members_as_percent_of_their_mean_size": 8.3}, "TASK against HSE06": {"on_each_member's_sign": {"agree": 5, "disagree": 3}, "on_each_pair's_order": {"agree": 25, "disagree": 1, "too_close_to_tell": 2}, "mean_difference": -0.431, "mean_absolute_difference_as_percent_of_the_mean_size": 69.3, "mean_absolute_difference_in_changes_between_members_as_percent_of_their_mean_size": 22.7}, "r²SCAN against HSE06": {"on_each_member's_sign": {"agree": 6, "disagree": 1, "too_close_to_tell": 1}, "on_each_pair's_order": {"agree": 26, "disagree": 0, "too_close_to_tell": 2}, "mean_difference": -0.258, "mean_absolute_difference_as_percent_of_the_mean_size": 41.4, "mean_absolute_difference_in_changes_between_members_as_percent_of_their_mean_size": 7.4}}}, {"quantity": "the level 0/−1 with the passivant, in eV over the valence edge of Si", "methods_and_checks": ["Plane-wave PAW DFT, with waves that fade out about a cutoff of 510 eV and end at 561, the one k-point (¼, ¼, ¼) and 0.01 eV of Gaussian smearing. The meta-GGA r²SCAN and the screened hybrid HSE06 each relaxed all the atoms, at a fixed lattice. The learned potential PET-MAD proposed the forms. Each defect is in its lowest held charge, and a group such as OH is whole unless a note says otherwise. A layer's band edges are calculated apart, in the same functional on a k-mesh, and lined up by the potential at its inner atoms. They are the bulk material's, and lack a thin layer's confinement, though a monolayer's are those of the lone sheet. A crystal's have r²SCAN's shift from spin–orbit coupling, which nothing else has, and a glass's lie in the tails of its bands. Against 10 measured activation energies of H₂'s reaction with dangling bonds and of the H's loss, with zero-point terms, HSE06 was 0.35 eV off on average (16% of their size). That missed our marks, but beat predicting no change between like cases. The others' mean misses were: HISS 0.36 eV (17%), r²SCAN 0.39 eV (18%). At the Si and Ge of a channel, its barriers counted from H₂ in the gas were on average 0.33 eV too low (21%), and its energies to free an H atom 0.48 eV too high (18%). Some of the measured barriers count from H₂ dissolved in the oxide, which could move that first error by 0.1 eV (6%) either way. Those are all in Si, SiGe, SiC or SiO₂, and no other material's, passivant's or step's energy was checked. r²SCAN's anharmonic X–H stretches were on average 2.6% from 12 measured ones, some of them on free surfaces. That failed our check, as it did no better between like cases than predicting no change. Against 10 measured levels of dangling bonds at Si and SiC under SiO₂, HSE06 was 0.58 eV off on average (28% of the gap). That failed our check, as it did no better between like cases than predicting no change. On Si its +1/0 levels were on average 0.31 eV too low (28%), and its 0/−1 levels 0.13 eV too high (12%). On SiC those of a C adatom over a second-layer C, which may not be the measured centre, were 2.01 eV too high (62%). Against 46 measured levels of main-group defects in bulk crystals, placed in the middle of such stacks' channels, HSE06 gave a value for 43, and was 0.13 eV off on average (7% of the gap). That missed our marks, but beat predicting no change between like cases. Against 24 measured levels of transition metals placed likewise, HSE06 was 0.18 eV off on average (13% of the gap). That passed our check. Against 9 measured levels in insulators, which are less surely assigned, HSE06 gave a value for 7, and was 0.54 eV off on average (8% of the insulator's calculated gap), mostly too low. That missed our marks, but beat predicting no change between like cases. Against 36 measured valence offsets at insulators, HSE06 was 0.73 eV off on average (36% of their size), mostly too low. That missed our marks, but beat predicting no change between like cases. HSE06's isotropic hyperfine couplings were a median of 22% from 9 measured ones. That missed our marks, but beat predicting no change between like cases. For SiO₂ on Si(001) (model 3), the HSE06 barrier for holes from Si into amorphous SiO₂, as a mean over its interfaces, is 0.69 eV (15%) under the median of 4 laboratories' measurements. For SiO₂ on Si(001) (model 3), the HSE06 barrier for electrons from the valence edge of Si into amorphous SiO₂, as a mean over its interfaces, is 0.55 eV (13%) under the median of 2 laboratories' measurements. On SiO₂ on Si(001) (model 3): The disorder of so small a cell leaves a built-in field of about 0.5 V/nm in the film, in HSE06, which shifts its levels with depth."], "members": [{"member": "Cl", "note": "In HSE06's charge +1 the passivant has left the defect's own atoms, and bonds to Si103 and Si125. In HSE06's charge 0 the passivant has left the defect's own atoms, and bonds to Si125. In HSE06's charge −1 the passivant has left the defect's own atoms, and bonds to Si125. In HSE06's charge +1 and 0 the named bond is still whole, and another has broken. With the passivant: In charge +1 the atoms ended in different forms in HSE06 and r²SCAN, so part of their difference is one of structure.", "HSE06": 0.74, "HISS": 1.11, "r²SCAN": 0.47}, {"member": "F", "note": "In HSE06's charge +1 the passivant has left the defect's own atoms, and bonds to Si125. In HSE06's charge 0 the passivant has left the defect's own atoms, and bonds to Si125. In HSE06's charge −1 the passivant has left the defect's own atoms, and bonds to Si125. In HSE06's charge +1, 0 and −1 the named bond is still whole, and another has broken.", "HSE06": 1.06, "HISS": 1.4, "TASK": 0.86, "r²SCAN": 0.81}, {"member": "H", "note": "In HSE06's charge 0 the passivant has left the defect's own atoms, and bonds to Si125. In HSE06's charge −1 the passivant has left the defect's own atoms, and bonds to Si125. In HSE06's charge +1, 0 and −1 the named bond is still whole, and another has broken.", "HSE06": 1.02, "HISS": 1.36, "TASK": 0.8, "r²SCAN": 0.78}, {"member": "N", "note": "In HSE06 these two charges are never the lowest together. In HSE06's charge +1 the named bond is still whole, and another has broken. With the passivant: In HSE06's charge 0 and −1 the defect's rebonding has left Si95 short of a bond, about 5 Å away and 2.3 Å into the Si from interface 1, Si(001) under SiO₂. In charge 0 an unpaired electron is centred there. A carrier on such an atom counts as staying at the defect, but the place given and the model of the images don't follow it there. ", "HSE06": 0.71, "HISS": 0.99, "TASK": 0.6, "r²SCAN": 0.51}]}]}